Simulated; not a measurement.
{"formula": "CaHfTi2O7", "space_group": "P-1", "property": "point defect", "of": {"defect": "Nb on Ti's site", "site": ["Ti", "2i", 0.1272, 0.8768, 0.2454]}, "method": {"name": "HSE06 supercell at one k-point, with the atoms held where r²SCAN left them after a search in PBEsol, and corrected for its size", "program": "VASP 6.6.1, with our DFT code for the band gap and the permittivities, and pydefect 0.10.1 for the correction"}, "notes": ["Where Nb has a partly filled d or f shell, its levels are less sure, since its structures and spins come from semilocal functionals, and a hybrid too can misplace such a shell.", "Each charge's spin was chosen at a k-point that splits degenerate levels, and in PBEsol unless another came close there, so a higher one may be the true one. Only the nearest neighbours are listed, so longer bonds may be left out.", "The remaining notes are on the crystal's structure and ground state.", "In a wide-gap oxide of Ti, V, Nb, Ta, Mo or W, the gap in r²SCAN is typically 0 to 15% below the measured edge of absorption, by our tests."], "caution": "Some of these results are doubtful; see the notes after them.", "values": {"host_band_gap_eV": 4.63, "stable_charges": [1, 0, -1], "transition_levels": [{"charges": "+1/0", "above_valence_band_eV": 3.81, "below_conduction_band_eV": 0.82}, {"charges": "0/-1", "above_valence_band_eV": 4.3, "below_conduction_band_eV": 0.33}]}, "structure": {"cell": {"a": 7.188, "b": 7.216, "c": 11.335, "alpha": 81.03, "beta": 80.87, "gamma": 60.64}, "sites": [["Ca", "2i", 0.0002, 0.2451, 0.0095], ["Ca", "2i", 0.2527, 0.4995, 0.4998], ["Hf", "2i", 0.2544, 0.9989, 0.4756], ["Hf", "2i", 0.4993, 0.7551, 0.9739], ["Ti", "2i", 0.0838, 0.4774, 0.2531], ["Ti", "2i", 0.1272, 0.8768, 0.2454], ["Ti", "2i", 0.3589, 0.6341, 0.7475], ["Ti", "2i", 0.374, 0.1287, 0.7515], ["O", "2i", 0.0381, 0.882, 0.4178], ["O", "2i", 0.0666, 0.2226, 0.7858], ["O", "2i", 0.0775, 0.838, 0.7825], ["O", "2i", 0.1111, 0.3256, 0.4015], ["O", "2i", 0.1655, 0.3927, 0.1032], ["O", "2i", 0.2111, 0.8764, 0.0706], ["O", "2i", 0.2444, 0.4458, 0.7219], ["O", "2i", 0.2991, 0.5553, 0.2784], ["O", "2i", 0.3397, 0.9248, 0.2933], ["O", "2i", 0.3774, 0.1166, 0.5823], ["O", "2i", 0.3798, 0.705, 0.5734], ["O", "2i", 0.3808, 0.1247, 0.9207], ["O", "2i", 0.3841, 0.5344, 0.9163], ["O", "2i", 0.4438, 0.8353, 0.792]], "relaxed_in": "r²SCAN", "starting_structure": "a guess, made by putting other elements into another crystal's structure, and relaxing or resizing it with learned potentials"}, "ground_state": {"method": "r²SCAN", "program": "our DFT code", "energy_above_hull_meV_per_atom": 0, "magnetic_order": "none"}, "notes_on_the_results": {"notes": ["Charges from +1 to −1 were calculated, in a supercell of 132 atoms whose images lie 12.4 Å apart. There, at one mean-value k-point, away from Γ, VASP relaxed 13 defect structures with PBEsol, and then, with r²SCAN, the best at each charge that the defect held. A relaxation stops, often at its first step in the second functional, once it is predicted to gain under 4 meV more in the first or 8 meV in the second, and that gain is counted. One that runs out of steps may have up to 50 meV left. The size correction (after Kumagai and Oba) uses a static permittivity of 37 to 56 by axis. Of three sites it is on the one that is lowest at a charge of +1, by 0.10 and 0.13 eV in PBEsol. Its other charges were started only there, and on another site its levels may differ. Of the four sites that Ti has, only three were calculated.", "VASP then ran HSE06 on four of the defect's structures and on the perfect cell, with the atoms held. Those are the states that were stable in r²SCAN or might become so, with any other spin that lay lowest in PBEsol but that neither of the two could hold, and the hybrid hasn't tested any other charge. The valence-band top is the perfect cell's highest level, moved by r²SCAN's step from its k-point to the true top, and the gap of 4.6 eV is HSE06's by our DFT code. These values leave out spin–orbit coupling, which hardly changes the ground state's gap.", "As the Fermi level rises through the gap, the defect's charge goes from +1 to 0, then −1. (+1/0) lies 3.81 eV above the valence-band top and 0.82 eV below the conduction-band bottom. (0/−1) lies 4.30 eV above the valence-band top and 0.33 eV below the conduction-band bottom.", "Counting from the valence-band top, the study from r²SCAN's energies, in the same gap, has (+1/0) at 3.87 eV; (0/−1) at 4.01 eV. That study's energy at a charge of 0 isn't plain r²SCAN's, whose self-interaction tends to spread a carrier. The trapped electron's energy is taken from its orbital, as calculated in the same structure without that carrier.", "At a charge of +1, it has 6 O at 1.90 to 2.06 Å, where Ti had 6 O at 1.86 to 2.03 Å. At a charge of 0, with one unpaired electron and 77% of the atoms' spin on one Ti, it has 6 O at 1.86 to 2.10 Å, where Ti had 6 O at 1.86 to 2.03 Å. At a charge of −1, it has 6 O at 2.01 to 2.13 Å, where Ti had 6 O at 1.86 to 2.03 Å, and lies 0.3 Å off the site.", "At a charge of 0, HSE06 leaves a force of 0.7 eV/Å, net of any in the perfect cell, on an atom, so that state might gain up to some tenths of an eV by relaxing. With self-interaction taken out, the study in r²SCAN traps an electron 0.76 eV from the conduction-band bottom, at a charge of 0. Methods can differ by half an eV or more on such a carrier, even on one structure.", "In the study in r²SCAN, the last electron at a charge of −1 is bound hardly more deeply, if at all, than one that traps itself in the perfect crystal, which gains 0.59 eV with its self-interaction avoided. So it may belong or pass to the host, and that charge may not be stable. In such a compound of Ti, HSE06's gap may be too wide as well as too narrow, and the levels' depths err with it."], "on_the_method": {"known_error": "Twenty donors' levels were 0.13 eV from measured ones on average, but the eight deeper than 0.1 eV were 0.3 off and the worst 1.2."}}, "run_times": {"this_property": ["Our DFT code, r²SCAN single point (44 atoms, 24 k-points): 7 s on 16 vCPUs (AMD EPYC).", "Our DFT code, HSE06 single point with band energies (44 atoms, 12 k-points, bands at 5 k-points): 4.2 min on 16 vCPUs (AMD EPYC).", "Our DFT code, r²SCAN single point with band energies (44 atoms, 48 k-points, bands at 4 k-points): 13 s on 16 vCPUs (AMD EPYC).", "Our DFT code, r²SCAN DFPT Γ-point phonons, permittivity and Born charges with their ground state (44 atoms, 24 k-points, further k-points of its own for the field's response): 12 min on 16 vCPUs (Intel Xeon).", "pydefect, finite-size charge corrections, 22 runs: 2 to 4 s each on 4 vCPUs, summing to 58 s.", "Its runs, timed or not, include those on the perfect crystal, and the semilocal search for the defect's structures."]}}